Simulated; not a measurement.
{"formula": "Ca8AuZn2", "space_group": "C2/m", "property": "Bader charges", "method": {"name": "r²SCAN, with Bader's analysis of the density", "program": "our DFT code", "known_error": "In our tests on over 100 crystals, our DFT code's and VASP's mean charges of an element differed by 0.01 e in the median, and by about 0.3 e at most, in perchlorates, where our DFT code's match a calculation with all the electrons."}, "notes": ["Sites are numbered by element in the order of the structure's list, and are given only where an element's atoms differ by 0.05 e or more.", "A Bader charge is not an oxidation state: in a salt it's usually smaller, and in an alloy it also counts how the atoms share the space.", "Our own script averages the atoms' charges, and gives any maximum of the density on a bond between two like atoms of a non-metal or metalloid to those atoms.", "Electrons between the atoms, as in an electride, count as an atom's unless the density has a maximum there.", "The values leave out spin–orbit coupling."], "caution": "The crystal's structure or ground state is in some doubt; see the notes after the results.", "structure": {"cell": {"a": 18.845, "b": 5.273, "c": 7.258, "beta": 106.46}, "sites": [["Ca", "4i", 0.093, 0, 0.4374], ["Ca", "4i", 0.1631, 0, 0.9676], ["Ca", "4i", 0.2914, 0, 0.6821], ["Ca", "4i", 0.4678, 0, 0.2042], ["Au", "2a", 0, 0, 0], ["Zn", "4i", 0.3145, 0, 0.2832]], "relaxed_in": "r²SCAN", "starting_structure": "a calculated one from the Alexandria database"}, "values": {"mean_charges_e": {"Ca": 1.14, "Au": -3.24, "Zn": -2.95}, "charges_of_unlike_sites_e": {"Ca1": 1.08, "Ca2": 1.2, "Ca3": 1.12, "Ca4": 1.17}, "mean_basin_volumes_Å3": {"Ca": 19.8, "Au": 65.5, "Zn": 60.9}}, "ground_state": {"method": "r²SCAN", "program": "our DFT code", "energy_above_hull_meV_per_atom": 41, "magnetic_order": "ferromagnetic", "kind_of_order_is_decided_in_this_method": false}, "notes_on_the_results": {"notes": ["The remaining notes are on the crystal's structure and ground state.", "The magnetic order is undecided, since a rougher run with opposed spins, which are slight within the atomic spheres, ended near or below parallel spins and wasn't followed up. DFT often gives a metal weak moments that the real one lacks, so this one's may not be real."]}, "run_times": {"this_property": ["Our DFT code, r²SCAN single point with Bader charges (11 atoms, 240 k-points, spin-polarised): 89 s on 16 vCPUs (AMD EPYC)."]}}